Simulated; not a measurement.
{"step": "Si3H8* → SiH3SiHSiH3* + H*", "covered_by": "PF3*, 5 in the cell, or 3.7 a nm²", "face": "Mo₃Si(110)", "about": "Part of a network of reactions for the thermal atomic layer deposition of Mo3Si on itself. The slab was cut from the crystal at rev-vdW-DF2's lattice (a = 4.891 Å), and is 6.7 Å thick, with its lowest 44% of atoms held and Si outermost. In rev-vdW-DF2 it had the lowest surface energy of 15 endings of 5 low-index faces that aren't polar, each in its smallest cell, at chemical potentials midway between those of the film's equilibria with its two neighbouring solids. In rev-vdW-DF2's tests of this slab with Cl, CO and an adatom, a finer k-mesh than the energies' moved an energy of adsorption by up to 0.008 eV (0.5%), a wider cell (where the site was the same) by 0.005 eV (0.3%), and more held layers by 0.05 eV (3.1%), where the percentages are of those energies' mean size.", "method": "Plane-wave PAW DFT in our DFT code. rev-vdW-DF2 made the structures and vibrations, from starts that learned potentials proposed, and r²SCAN+rVV10, optB88-vdW and RPBE are single points on those structures. optB88-vdW is close kin to rev-vdW-DF2, so their agreement shows little. RPBE has no dispersion, so it binds large fragments too weakly, to the slab and to each other. A star marks what is adsorbed. Energies are electronic, with no zero-point energy unless they say so. PET-MAD ran with D3 dispersion. The slab is Mo48Si24, with its lowest 32 atoms held, in a cell of 1.35 nm² by 25 Å, with a dipole correction. Its k-mesh is 2×2 shifted for structures and 3×3 shifted for energies, which are extrapolated from a Gaussian smearing of 0.2 eV. Each energy had a search for lower electronic states. rev-vdW-DF2's also tested for a magnet, and the other methods have spin only where it found one. In a bond or a structure the slab's atoms are marked (s) and the layer's (l), and z is from the slab's highest atom under the layer alone. Atoms count as bonded within 1.22 times the sum of their covalent radii plus 0.1 Å, and hollows of different stacking aren't told apart. Wavenumbers are with the slab held still, so by the reduced mass the stretch of a bond to one of its atoms is too low, by up to about half where that atom is much the lighter. The layer is held still too, so the stretch of a heavy atom's bond to one of its light atoms can be several times too low. The layer's copies are spectators, and whatever the equation names is added to them. Every structure has that same count, which stay whole on the slab but are arranged anew, and its energy is taken against the layer alone, as its own search arranged it, which needn't be the lowest way. What is added can squeeze the spectators into the rest of a small cell, which can cost more than on a wide face at this coverage. Only a metal atom that is added, bare or in a complex, may bond to spectators, and not if one of its ligands is their like. Any other bond to one counts as another species, and so as another step. Whether such a layer would form, or last at a process's temperature, isn't tested here. Each reactant and product is at its lowest found, in a cell of its own with the whole layer. But Si3H8* was sought by landing the free molecule, so a lower form may lie behind a barrier. A path may pass through such a form, and the values still count from the given one.", "the_layer_alone_in_rev-vdW-DF2": {"copies_by_their_bonds": {"P to 1 Mo": 5}}, "search": "The learned potential PET-MAD began 18 scans and 40 guesses with the bonds half made, tried tops in 64 further arrangements of the spectators, and refined the lowest. DFT tried 1 of its lowest paths, and a lower one may exist. Moves between sites, of the spectators too, are taken to be faster than the step.", "known_errors": ["Against 15 barriers of small molecules on Ru, Rh, Ir and NiAl, derived from measurements (three are those of functionals that match molecular beams, one of them RPBE), the mean absolute error was 0.41 eV (46% of the mean size) in rev-vdW-DF2, 0.50 (55%) in r²SCAN+rVV10, 0.35 (39%) in optB88-vdW and 0.16 (18%) in RPBE. On average rev-vdW-DF2 put the 7 from the gas 0.56 eV (77%) too low, the 5 splittings on the surface 0.29 eV (31%) too low and the 3 recombinations 0.28 eV (22%) too high. In rev-vdW-DF2, 29 differences between them of over 0.2 eV (0.87 on average) were 58% off, and 86% had the right sign. So rev-vdW-DF2 missed our pass mark (0.2 eV and 25%, with differences under 50% off and 85% right in sign). RPBE met it. Trends between faces are barely tested. No measured case had a halogen, a precursor or a large ligand, or was on Mo or a silicide.", "That check is of clean faces. Among spectators only two values were checked, water's binding among O on Ru and CO's barrier to burning among O on Rh (with 0.44 of a layer, against the measured 0.5), and the mean absolute error was 0.18 eV (20% of the mean size) in rev-vdW-DF2, 0.33 (37%) in r²SCAN+rVV10, 0.18 (21%) in optB88-vdW and 0.27 (30%) in RPBE. These are too few for a pass.", "A lower arrangement may exist. A fragment that is no step's reactant has seldom had such a start.", "Of 161 random states and tops on covered faces, a search twice as long from another seed found one lower by over 0.1 eV for 29 (18%), by 1.12 eV at most, and only a higher one for 25. It found one for 1 of the 2 that had none.", "In 14 random cases with no spin in the narrower cells, VASP's r²SCAN+rVV10 gave the saddles' heights over their two ends within 0.008 eV of this program's on average (1.0% of their mean size), and 0.04 eV at worst."], "outcome": "The top is a saddle that was converged on DFT's forces, with a negative curvature along its mode. DFT relaxations from its two sides gave the structures before and after it. Those could stop at 0.05 eV/Å, so either may be a shelf and no true minimum.", "top_above_the_reactants_eV": {"covered": {"r²SCAN+rVV10": 0.86, "optB88-vdW": 0.93, "RPBE": 0.9}, "clean": {"rev-vdW-DF2": 0.43, "r²SCAN+rVV10": 0.39, "optB88-vdW": 0.49, "RPBE": 0.53}}, "top_above_the_free_molecule_eV": {"covered": {"r²SCAN+rVV10": -0.71, "optB88-vdW": -0.38, "RPBE": 1.45, "signs": "differ, but only by RPBE's"}, "clean": {"rev-vdW-DF2": -1.73, "r²SCAN+rVV10": -1.87, "optB88-vdW": -1.46, "RPBE": -0.42}}, "top_above_the_products_eV": {"covered": {"r²SCAN+rVV10": 0.9, "optB88-vdW": 1.12, "RPBE": 1.19}, "clean": {"rev-vdW-DF2": 0.62, "r²SCAN+rVV10": 0.67, "optB88-vdW": 0.59, "RPBE": 0.8}}, "reaction_energy_eV": {"covered": {"rev-vdW-DF2": -0.11, "r²SCAN+rVV10": -0.04, "optB88-vdW": -0.19, "RPBE": -0.29, "range": "0.25 eV, 159% of their mean size (0.15 eV without RPBE)", "signs": "agree"}, "clean": {"rev-vdW-DF2": -0.19, "r²SCAN+rVV10": -0.28, "optB88-vdW": -0.1, "RPBE": -0.27}}, "rise_of_the_top_from_the_clean_face_eV": {"optB88-vdW": 1.08, "RPBE": 1.87, "signs": "agree"}, "entrance": "PET-MAD pressed the molecule through the layer onto the slab and lifted it off in several ways, and DFT relaxed only the highest point of the lowest one or two, with the height of its centre held and springs that keep its bonds from stretching far, which can raise it. A point whose layer then moved by over 0.8 Å is passed over, so the easiest way in may be lower. It lay 4.6 Å from the slab, and at -0.20 eV against the free molecule in rev-vdW-DF2. So no clear barrier over the gas was seen, but the potential may hide one further in.", "rates": {"about": "By transition-state theory, at kT/h over the highest in free energy of the top and the two sides, with no tunnelling, diffusion or count of equivalent paths. Where two fragments meet, a constant is per site, and is to be multiplied by both coverages. The adsorbate's atoms vibrate harmonically on a rigid slab, with imaginary modes and those under 50 cm⁻¹ raised to that, which understates the entropy of what is loosely bound. They leave out the layer's own vibrations and the entropy of its arrangements.", "°C": [200, 300, 400], "forward": {"rev-vdW-DF2_zero_point_change_to_the_top_eV": -0.07, "rev-vdW-DF2_prefactor_over_the_top_at_300_°C_per_s": "8.6e+12", "log10_rate_constant_per_s": {"rev-vdW-DF2": [4.6, 6.1, 7.2], "r²SCAN+rVV10": [4.5, 6.0, 7.1], "optB88-vdW": [3.7, 5.3, 6.5], "RPBE": [4.0, 5.6, 6.8], "range": [0.9, 0.8, 0.7], "range_without_RPBE": [0.9, 0.8, 0.7]}}, "backward": {"rev-vdW-DF2_zero_point_change_to_the_top_eV": -0.04, "rev-vdW-DF2_prefactor_over_the_top_at_300_°C_per_s": "9.6e+11", "log10_rate_constant_per_s": {"rev-vdW-DF2": [2.2, 4.0, 5.2], "r²SCAN+rVV10": [2.8, 4.4, 5.6], "optB88-vdW": [0.4, 2.4, 3.9], "RPBE": [-0.3, 1.9, 3.4], "range": [3.1, 2.5, 2.2], "range_without_RPBE": [2.4, 2.0, 1.7]}}, "from_the_gas": {"about": "Of an ideal gas that is trapped at every collision, and then either leaves or takes this step, on 15 sites a nm². It assumes a free way to where the path begins, which may be a ready hole in the layer, so the real chance may be orders of magnitude lower.", "collisions_per_site_and_s_at_10_Pa": [8400.0, 7600.0, 7000.0], "log10_chance_per_collision_if_the_way_in_is_free": {"rev-vdW-DF2": [-0.7, -1.6, -2.3], "r²SCAN+rVV10": [-0.1, -0.5, -1.2], "optB88-vdW": [-2.6, -3.3, -3.7], "RPBE": [-22.1, -19.4, -17.4], "range": [22.0, 18.9, 16.2], "range_without_RPBE": [2.5, 2.8, 2.5]}}}, "in_rev-vdW-DF2": {"apart": {"Si3H8*": "Si to 1 Mo; H to 1 Mo (×3); Si to 2 Mo and 2 Si", "H*": "H to 1 Mo", "SiH3SiHSiH3*": "Si to 1 Mo and 1 Si; H to 1 Mo (×2); Si to 1 Mo"}, "along_the_path": {"before": {"eV_against_the_top_on_the_structures_mesh": -0.08, "parting_Si5–H7_Å": 1.72, "bonded": "Si to 1 Mo; H to 1 Mo (×3); Si to 1 Mo and 1 Si (×2)"}, "top": {"eV_against_the_top_on_the_structures_mesh": 0.0, "parting_Si5–H7_Å": 2.13, "bonded": "Si to 1 Mo; H to 1 Mo (×3); Si to 1 Mo and 1 Si (×2)"}, "after": {"eV_against_the_top_on_the_structures_mesh": -0.02, "parting_Si5–H7_Å": 2.44, "bonded": "Si to 1 Mo; H to 1 Mo (×2); Si to 1 Mo and 1 Si (×2); H to 1 Mo and 1 Si"}}, "at_the_top": {"bonds_to_the_slab_Å": {"Si1–Mo(s)": [2.97], "H3–Mo(s)": [1.89], "Si5–Si(s)": [2.41], "Si5–Mo(s)": [2.57], "H7–Mo(s)": [1.78], "Si8–Si(s)": [2.4], "Si8–Mo(s)": [2.63], "H9–Mo(s)": [1.79]}, "own_bonds_Å": {"Si1–H2": 1.48, "Si1–H3": 1.61, "Si1–H4": 1.5, "Si1–Si5": 2.33, "Si5–H6": 1.5, "Si5–Si8": 2.75, "Si8–H9": 1.72, "Si8–H10": 1.49, "Si8–H11": 1.48}, "bader_charge_e": -0.34, "bader_charges_e": {"Si1": 1.8, "Si5": 0.71, "Si8": 1.6}, "work_function_eV": {"the_layer_alone": 5.36, "with_it": 4.91}, "wavenumbers_cm-1": "437i 97 130 133 163 201 221 280 298 342 416 431 461 498 511 544 564 629 653 712 715 897 926 1026 1146 1609 1615 1637 2109 2121 2165 2228 2268", "to_the_nearest_spectators_Å": ["H2–F(l) 2.20", "H11–F(l) 2.24", "H2–F(l) 2.47"], "structure_Å": "Si1 0.00 0.00 2.44; H2 0.22 -1.45 2.57; H3 -1.11 0.32 1.32; H4 -0.87 0.43 3.58; Si5 1.80 1.38 1.90; H6 2.65 1.95 2.99; H7 3.57 0.48 1.12; Si8 -0.21 3.25 1.91; H9 -1.60 3.99 1.23; H10 -1.00 2.40 2.86; H11 0.27 4.45 2.63; Mo(s) -0.50 0.37 -0.47; Mo(s) 2.71 0.72 -0.42; Si(s) 1.12 2.70 0.00; Mo(s) -1.27 3.55 -0.48; F(l) 2.00 -2.74 2.71; F(l) 2.01 5.87 2.74; F(l) -1.32 -3.38 2.70"}}, "notes": ["In RPBE the reactant lies above the free molecule at this structure, so barriers and rates from that state mean little there."], "doubts": ["Some of these results are doubtful; see the notes after them."], "notes_on_the_results": {"doubts": ["On PET-MAD 9 of 48 starts of Si3H8* on the clean face broke up, so it may split as it lands. Its state is only the lowest that stayed whole."]}, "run_times": ["a search for a fragment's layers with the learned potential PET-MAD (120 atoms): 2,661 s on 16 vCPUs (AMD EPYC).", "anneals by molecular dynamics, and relaxations with a learned potential, and not DFT (92 atoms): 115 s on one shared H100.", "relaxations with a learned potential, and not DFT (92 atoms): 2 s on one shared H100.", "rev-vdW-DF2 relaxation of a slab in our DFT code, 5 runs (92 atoms): 104 to 126 s each on 16 vCPUs (AMD EPYC).", "rev-vdW-DF2 single point on a slab in our DFT code, with a search for lower electronic states, 4 runs (92 to 103 atoms): 53 to 733 s each on 16 vCPUs (AMD EPYC, Intel Xeon).", "a search for a fragment's poses with the learned potential PET-MAD (83 atoms): 602 s on 16 vCPUs (AMD EPYC).", "a search for a step's saddles with the learned potential PET-MAD, 2 runs (83 to 103 atoms): 1,526 to 1,667 s each on 16 vCPUs (AMD EPYC, Intel Xeon).", "a search for a fragment's poses among spectators with the learned potential PET-MAD (103 atoms): 1,005 s on 16 vCPUs (Intel Xeon).", "rev-vdW-DF2 search for a saddle and its ends in our DFT code, with the learned potential PET-MAD choosing the steps (103 atoms): 363 s on 16 vCPUs (Intel Xeon).", "r²SCAN+rVV10 single point on a slab in our DFT code, with a search for lower electronic states, 2 runs (92 to 103 atoms): 255 to 386 s each on 16 vCPUs (AMD EPYC, Intel Xeon).", "optB88-vdW single point on a slab in our DFT code, with a search for lower electronic states, 2 runs (92 to 103 atoms): 87 to 302 s each on 16 vCPUs (Intel Xeon).", "RPBE single point on a slab in our DFT code, with a search for lower electronic states, 2 runs (92 to 103 atoms): 54 to 76 s each on 16 vCPUs (AMD EPYC, Intel Xeon).", "rev-vdW-DF2 force constants of an adsorbate by finite differences in our DFT code, 2 runs (103 atoms): 1,078 to 1,365 s each on 16 vCPUs (Intel Xeon)."]}